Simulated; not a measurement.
{"material": "amorphous SiO₂/largely crystalline HfO₂ with an oxide layer of 75% Ba and 25% V", "family": "dipole layers between amorphous silica and largely crystalline hafnia", "design": {"dopant": "V", "codopant": "Ba", "share": 75}, "added_cations_1e14_per_cm2": {"Ba": 5.44, "V": 1.81}, "method": "Learned potentials made this structure. NEP89 quenched the two films, and PET-MAD relaxed them, and then, with every mass set to 25 u, melted the middle of the stack at 5000 K, held it at 3200 K for 4.5 ps, cooled it to 1400 K in 9 ps and then to 100 K, and relaxed it. r²SCAN at 500 eV (PAW, Γ point, dipole correction) then relaxed it for up to 12 steps, towards 0.12 eV/Å. Atoms tagged 0 stayed where the potentials put them, and those tagged 2 moved as one body. The undoped stacks' and crystalline oxides' values were calculated beforehand in the DFT code, with the same PAW files. A threshold shift is the vacuum step of a blank, which is the same stack with a layer of HfO₂, less this stack's.", "check_against_measurements": "This method missed its check: for six elements, differences between mean shifts were 0.32 V off, where 0.25 was allowed and predicting no change gives 0.44. That supports a large change's direction, and not its size. The other quantities are unchecked. No measured shift was compared for Ba. No measured shift was compared for V.", "limits": "There is no silicon channel, gate metal or fixed charge, and the layer was put at the interface by hand. The potentials have no explicit long-range electrostatics. PET-MAD's energies favour large dipoles more than r²SCAN's do, so it probably exaggerates differences between layers. The slab's free faces can set its gap. The melt's height is fixed by an assumed volume for each oxide, which the added thickness mostly repeats.", "note": "This is one small glass. Its step scatters from glass to glass by 0.6 to 1.2 V, depending on the layer, so only the mean of many is a prediction. A state's shares are as the DFT code divides it among the atoms, and another division would give other shares.", "zero_of_the_shifts": "The blank only adds HfO₂ to HfO₂, which should shift nothing, yet its vacuum step lies 0.26 ± 0.05 V from that of the stack with no layer, for an unknown cause. So the zero of these shifts is unsure by about that much, and those from the blank were mostly more negative than the measured ones.", "threshold_shift_of_all_cells_V": {"mean": -1.229, "standard_error": 0.091, "cells": 128, "mean_from_the_stack_with_no_layer": -0.965}, "r2SCAN": {"vacuum_step_hafnia_less_silica_eV": -0.951, "slab_gap_eV": 3.213, "highest_filled_state_shares": {"O": 0.95, "Si": 0.04, "Hf": 0.0, "V": 0.0, "Ba": 0.01}, "lowest_empty_state_shares": {"O": 0.28, "Si": 0.0, "Hf": 0.04, "V": 0.68, "Ba": 0.0}, "threshold_shift_V": -0.826, "largest_force_left_eV_per_angstrom": 0.113, "dopants": {"Ba": {"effective_coordination_number": 5.73, "oxygen_bond_angstrom": 2.729, "share_of_its_oxygens_on_Si": 0.48, "share_of_its_oxygens_on_Hf": 0.59}, "V": {"effective_coordination_number": 3.91, "oxygen_bond_angstrom": 1.706, "share_of_its_oxygens_on_Si": 0.0, "share_of_its_oxygens_on_Hf": 0.62}}, "Si_O_Si_bridges": 42, "oxygens_on_one_Si": 12, "O_O_bonds": 0}, "structure_from_the_learned_potentials": {"cell_angstrom": [10.5, 10.5, 30.0], "elements": "O O Si O Si Si Si O O O O Si O O O O O O O Si O Si O Si O Si Si O O Si O Si O O O O O Si O O Si O Si Si O O Si O O O O Si Si O O O Si O Si O O O O O O O O Si O Si Si O O O O O Hf O O Hf Hf Hf O O Hf O O O O O Hf O O Hf Hf Hf Hf O O O O O Hf O Hf O O O Hf O O O O O O O Hf Hf Hf Hf Hf O Hf Hf O O O O O O Hf O O Hf O O O Hf O O Hf O O O V O O O Ba Ba O O O O O Ba Ba Ba Ba V O O O", "tags": "1010111001001001011010101001001001000011101110100000010011100111011000101121211111112112222112121211112112212112222211111121211111112111122111111111111111111111111", "positions_angstrom": [[3.372, 1.18, 9.921], [4.858, 1.587, 7.581], [5.027, 6.919, 9.491], [4.294, 5.002, 6.659], [0.941, 3.404, 11.076], [2.056, 0.51, 10.736], [3.154, 1.296, 14.716], [9.667, 4.363, 6.064], [8.791, 8.791, 8.207], [1.129, 1.795, 10.988], [9.619, 6.216, 7.727], [8.195, 3.984, 6.685], [2.084, 7.031, 10.126], [8.882, 0.385, 5.113], [7.023, 5.058, 6.328], [10.409, 3.664, 9.84], [2.601, 3.229, 5.848], [1.386, 9.682, 10.102], [7.909, 2.417, 10.417], [2.325, 1.642, 5.949], [6.375, 1.322, 13.494], [7.65, 1.052, 5.958], [4.853, 10.006, 11.74], [9.894, 7.629, 8.464], [5.857, 8.202, 10.027], [5.708, 5.776, 6.916], [1.197, 8.036, 6.188], [9.034, 5.684, 13.532], [0.794, 8.129, 7.785], [0.125, 5.529, 6.633], [4.496, 6.071, 10.767], [8.999, 10.402, 8.213], [2.305, 1.253, 7.552], [8.516, 1.063, 15.014], [0.942, 1.291, 5.206], [7.701, 0.554, 7.51], [5.988, 5.991, 8.504], [3.509, 1.893, 8.458], [6.929, 0.026, 10.523], [6.99, 8.605, 12.447], [1.049, 8.139, 10.625], [0.524, 9.231, 5.335], [6.212, 9.223, 11.242], [3.693, 9.598, 12.762], [3.514, 2.585, 13.753], [8.339, 3.732, 8.281], [7.945, 1.574, 13.619], [3.242, 3.494, 8.468], [4.696, 9.592, 7.025], [5.389, 7.23, 6.255], [7.774, 2.646, 5.906], [4.857, 0.524, 6.323], [4.173, 8.086, 6.932], [8.486, 4.72, 11.083], [3.883, 7.493, 8.426], [3.593, 0.827, 5.34], [8.778, 3.686, 9.836], [0.389, 3.882, 15.635], [9.038, 4.41, 12.626], [1.544, 5.079, 7.293], [6.196, 0.616, 5.425], [8.165, 3.22, 13.345], [10.071, 7.68, 10.07], [1.079, 7.862, 12.212], [0.556, 6.672, 5.567], [9.346, 0.4, 9.71], [0.102, 3.715, 12.512], [10.387, 0.167, 5.692], [2.803, 8.039, 6.072], [2.924, 4.26, 7.063], [8.258, 0.874, 10.798], [10.269, 0.291, 7.303], [5.043, 2.785, 21.568], [8.533, 1.055, 22.102], [6.127, 4.545, 23.064], [7.616, 9.872, 20.455], [1.852, 6.291, 24.041], [5.122, 6.3, 21.547], [2.378, 6.183, 18.242], [1.154, 4.751, 17.319], [1.777, 3.743, 14.222], [3.412, 1.34, 18.202], [8.051, 1.311, 18.229], [8.455, 8.063, 22.044], [9.538, 1.043, 23.818], [2.922, 4.323, 15.995], [0.335, 6.538, 16.404], [6.126, 1.044, 23.071], [8.324, 2.792, 24.165], [3.182, 8.043, 24.002], [7.015, 6.297, 22.445], [4.406, 8.567, 16.956], [7.899, 6.15, 20.467], [1.853, 9.788, 24.044], [4.161, 8.056, 22.172], [7.016, 2.794, 22.446], [1.567, 3.119, 20.361], [8.322, 6.287, 24.161], [6.458, 7.89, 18.954], [9.349, 8.337, 18.232], [10.06, 2.656, 20.12], [0.74, 7.965, 20.278], [9.539, 4.543, 23.806], [5.273, 0.829, 18.505], [6.484, 2.477, 18.722], [3.178, 1.041, 23.992], [0.101, 2.785, 23.102], [3.77, 10.292, 14.267], [7.016, 9.795, 22.449], [8.538, 4.383, 22.059], [2.662, 6.392, 22.175], [8.321, 9.789, 24.171], [0.1, 6.29, 23.105], [0.1, 9.789, 23.114], [6.125, 8.045, 23.072], [0.813, 4.538, 24.878], [4.125, 4.55, 22.15], [4.072, 1.049, 22.129], [4.641, 7.434, 18.42], [8.881, 4.396, 19.861], [2.787, 6.339, 11.84], [3.441, 8.014, 20.081], [9.538, 8.043, 23.814], [8.204, 8.04, 19.831], [3.18, 4.545, 23.99], [2.29, 10.19, 18.199], [2.86, 1.225, 20.279], [2.578, 9.755, 22.1], [1.565, 1.557, 14.772], [0.503, 4.931, 20.441], [1.884, 6.367, 20.212], [5.056, 9.821, 21.618], [0.812, 1.043, 24.887], [8.901, 0.978, 20.067], [5.739, 3.718, 15.733], [3.076, 4.536, 20.391], [7.405, 4.185, 18.396], [1.851, 2.79, 24.039], [0.811, 8.037, 24.886], [0.062, 0.049, 19.796], [1.792, 9.66, 20.067], [9.882, 4.741, 18.135], [5.027, 5.845, 17.18], [2.556, 2.804, 22.195], [9.788, 7.901, 16.605], [2.47, 0.012, 12.206], [7.436, 2.649, 20.45], [0.12, 9.108, 15.769], [8.224, 4.878, 15.939], [10.422, 1.101, 16.7], [8.344, 7.624, 15.798], [3.797, 1.383, 16.197], [2.312, 5.554, 13.67], [3.601, 8.009, 12.922], [8.763, 0.815, 12.337], [2.525, 7.744, 15.401], [9.223, 8.26, 13.263], [5.165, 2.638, 11.807], [6.159, 10.303, 15.978], [4.558, 4.277, 16.716], [4.594, 3.294, 18.162], [1.812, 2.941, 18.323], [2.27, 4.259, 11.287]]}, "structure_after_r2SCAN": {"cell_angstrom": [10.5, 10.5, 30.0], "elements": "O O Si O Si Si Si O O O O Si O O O O O O O Si O Si O Si O Si Si O O Si O Si O O O O O Si O O Si O Si Si O O Si O O O O Si Si O O O Si O Si O O O O O O O O Si O Si Si O O O O O Hf O O Hf Hf Hf O O Hf O O O O O Hf O O Hf Hf Hf Hf O O O O O Hf O Hf O O O Hf O O O O O O O Hf Hf Hf Hf Hf O Hf Hf O O O O O O Hf O O Hf O O O Hf O O Hf O O O V O O O Ba Ba O O O O O Ba Ba Ba Ba V O O O", "tags": "1010111001001001011010101001001001000011101110100000010011100111011000101121211111112112222112121211112112212112222211111121211111112111122111111111111111111111111", "positions_angstrom": [[3.396, 1.159, 9.906], [4.858, 1.587, 7.581], [5.043, 6.938, 9.479], [4.294, 5.002, 6.659], [0.979, 3.378, 11.051], [2.087, 0.486, 10.726], [3.23, 1.288, 14.69], [9.667, 4.363, 6.064], [8.791, 8.791, 8.207], [1.16, 1.77, 10.973], [9.619, 6.216, 7.727], [8.195, 3.984, 6.685], [2.069, 6.975, 10.095], [8.882, 0.385, 5.113], [7.023, 5.058, 6.328], [10.451, 3.629, 9.806], [2.601, 3.229, 5.848], [1.428, 9.653, 10.093], [7.97, 2.401, 10.411], [2.325, 1.642, 5.949], [6.455, 1.276, 13.497], [7.65, 1.052, 5.958], [4.912, 10.016, 11.729], [9.894, 7.629, 8.464], [5.868, 8.236, 9.98], [5.708, 5.776, 6.916], [1.197, 8.036, 6.188], [9.107, 5.676, 13.495], [0.794, 8.129, 7.785], [0.125, 5.529, 6.633], [4.525, 6.094, 10.758], [8.999, 10.402, 8.213], [2.305, 1.253, 7.552], [8.6, 1.116, 15.023], [0.942, 1.291, 5.206], [7.701, 0.554, 7.51], [5.988, 5.991, 8.504], [3.509, 1.893, 8.458], [6.984, 0.029, 10.536], [7.026, 8.548, 12.401], [1.072, 8.113, 10.609], [0.524, 9.231, 5.335], [6.255, 9.215, 11.218], [3.749, 9.593, 12.741], [3.594, 2.568, 13.717], [8.339, 3.732, 8.281], [8.015, 1.576, 13.619], [3.242, 3.494, 8.468], [4.696, 9.592, 7.025], [5.389, 7.23, 6.255], [7.774, 2.646, 5.906], [4.857, 0.524, 6.323], [4.173, 8.086, 6.932], [8.542, 4.718, 11.054], [3.883, 7.493, 8.426], [3.593, 0.827, 5.34], [8.824, 3.673, 9.82], [0.482, 3.872, 15.617], [9.092, 4.399, 12.594], [1.544, 5.079, 7.293], [6.196, 0.616, 5.425], [8.202, 3.216, 13.3], [10.078, 7.682, 10.069], [1.122, 7.844, 12.197], [0.556, 6.672, 5.567], [9.388, 0.383, 9.704], [0.14, 3.698, 12.477], [10.387, 0.167, 5.692], [2.803, 8.039, 6.072], [2.924, 4.26, 7.063], [8.32, 0.863, 10.809], [10.269, 0.291, 7.303], [5.102, 2.818, 21.529], [8.587, 1.09, 22.062], [6.181, 4.577, 23.022], [7.681, 9.901, 20.412], [1.906, 6.323, 23.999], [5.181, 6.329, 21.507], [2.488, 6.199, 18.199], [1.251, 4.76, 17.287], [1.854, 3.727, 14.195], [3.486, 1.374, 18.173], [8.132, 1.326, 18.187], [8.5, 8.091, 22.001], [9.591, 1.074, 23.777], [3.017, 4.328, 15.942], [0.412, 6.55, 16.373], [6.18, 1.076, 23.029], [8.377, 2.824, 24.123], [3.236, 8.075, 23.96], [7.069, 6.329, 22.404], [4.457, 8.558, 16.909], [7.961, 6.176, 20.427], [1.906, 9.82, 24.002], [4.219, 8.089, 22.134], [7.07, 2.826, 22.404], [1.633, 3.142, 20.333], [8.375, 6.319, 24.119], [6.492, 7.902, 18.91], [9.397, 8.351, 18.189], [10.122, 2.689, 20.078], [0.818, 7.994, 20.221], [9.593, 4.575, 23.764], [5.35, 0.858, 18.457], [6.57, 2.504, 18.67], [3.232, 1.072, 23.95], [0.155, 2.817, 23.06], [3.835, 10.282, 14.243], [7.07, 9.826, 22.407], [8.595, 4.409, 22.019], [2.72, 6.422, 22.139], [8.375, 9.82, 24.13], [0.154, 6.322, 23.063], [0.154, 9.82, 23.072], [6.179, 8.076, 23.031], [0.866, 4.57, 24.836], [4.185, 4.583, 22.116], [4.135, 1.081, 22.097], [4.676, 7.422, 18.364], [8.962, 4.431, 19.826], [2.81, 6.319, 11.81], [3.509, 8.034, 20.044], [9.592, 8.075, 23.772], [8.236, 8.066, 19.782], [3.234, 4.576, 23.948], [2.361, 10.226, 18.154], [2.944, 1.255, 20.237], [2.635, 9.79, 22.058], [1.64, 1.539, 14.739], [0.578, 4.958, 20.429], [1.956, 6.393, 20.176], [5.116, 9.852, 21.579], [0.866, 1.075, 24.846], [8.965, 1.006, 20.032], [5.846, 3.692, 15.706], [3.137, 4.561, 20.355], [7.507, 4.198, 18.346], [1.905, 2.822, 23.997], [0.865, 8.069, 24.844], [0.136, 0.086, 19.782], [1.866, 9.688, 20.023], [9.991, 4.786, 18.115], [5.131, 5.857, 17.099], [2.619, 2.827, 22.159], [9.849, 7.901, 16.567], [2.525, 0.004, 12.189], [7.495, 2.67, 20.406], [0.163, 9.114, 15.728], [8.325, 4.857, 15.894], [10.511, 1.104, 16.698], [8.42, 7.597, 15.747], [3.87, 1.394, 16.169], [2.349, 5.549, 13.643], [3.648, 8.003, 12.871], [8.834, 0.807, 12.341], [2.58, 7.757, 15.348], [9.26, 8.25, 13.239], [5.244, 2.532, 11.769], [6.235, 10.32, 16.015], [4.656, 4.285, 16.66], [4.675, 3.333, 18.126], [1.884, 2.961, 18.293], [2.306, 4.235, 11.26]]}, "run_times": ["melt and quench of 2 cells with the learned potential PET-MAD, 64 runs (163 atoms): 2,195 to 5,053 s each on 4 vCPUs (AMD EPYC, Intel Xeon).", "r²SCAN relaxation, 128 runs (163 atoms): 127 to 901 s each on 16 vCPUs (AMD EPYC, Intel Xeon).", "HSE06 single point, 4 runs (163 atoms): 440 to 866 s each on 16 vCPUs (AMD EPYC, Intel Xeon)."]}